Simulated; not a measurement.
{"formula": "CaTiF6", "space_group": "C2/m", "property": "elastic stiffness", "method": {"name": "r²SCAN, from the stresses under small strains with the atoms relaxed, at 0 K", "program": "dft", "known_error": "In our tests of r²SCAN on semiconductors and insulators without moments, the bulk modulus was typically 6% from the measured one (167 crystals), and the shear modulus 4%, mostly too high (57)."}, "notes": ["The remaining notes are on the crystal's structure and ground state.", "The gap of a halide in r²SCAN is typically 25 to 35% too narrow, by our tests."], "caution": "Some of these results are doubtful; see the notes after them.", "structure": {"cell": {"a": 9.94, "b": 5.829, "c": 5.74, "beta": 125.23}, "sites": [["Ca", "2a", 0, 0, 0], ["Ti", "2d", 0, 0.5, 0.5], ["F", "4i", 0.2739, 0, 0.3363], ["F", "8j", 0.0311, 0.2731, 0.7572]], "relaxed_in": "r²SCAN", "starting_structure": "a calculated one from the Alexandria database"}, "values": {"bulk_modulus_GPa": null, "shear_modulus_GPa": null, "young_modulus_GPa": null, "poisson_ratio": null, "elastically_stable": null, "elastic_constants_GPa": null, "density_g_per_cm3": 2.47}, "ground_state": {"method": "r²SCAN", "program": "dft", "energy_above_hull_meV_per_atom": 0, "magnetic_order": "none"}, "notes_on_the_results": {"notes": ["A strain of about 1% moves atoms by up to 0.25 Å, too far for the stresses to be taken as linear in it, so there are no reliable elastic constants. The crystal is very soft along that motion, or unstable. Atoms of the site F2, counting that element's sites in the structure's order, move furthest, one of them roughly along [1−12], under the strain ε₅ = +1.5%, ε₆ = −1.5% (x along a and y in the plane of a and b).", "A linear fit to the stresses all the same gives, in GPa, C₁₁ = 18.9, C₁₂ = −4.1, C₁₃ = −4.4, C₂₂ = 41.6, C₂₃ = 13.0, C₃₃ = 18.4, C₄₄ = 16.9, C₅₅ = 33.4, C₆₆ = 9.9, C₁₅ = 10.7, C₂₅ = −16.7, C₃₅ = −2.0, C₄₆ = −12.2 (atoms relaxed under strains of about 1%, x along a and y in the plane of a and b). Hill's mean of those gives a bulk modulus of 8.2 GPa and a shear modulus of 10.0 GPa. These numbers may be far off, and don't count as results."]}, "run_times": {"this_property": ["r²SCAN relaxation in a fixed cell for the elastic constants, 4 runs (8 atoms, 5×5×5 k-mesh, 4 steps): 11 to 28 s each on 4 vCPUs, summing to 62 s.", "r²SCAN relaxation in a fixed cell for the elastic constants, 4 runs (8 atoms, 5×5×5 k-mesh): from 8 s (5 steps) to 27 s (6 steps) on 16 vCPUs, summing to 57 s.", "Together these used 19 vCPU-minutes."]}}